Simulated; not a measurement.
{"step": "Mo(NH2)(Cp)* + H* → Mo(NH2)* + CpH*", "abbreviations": {"CpH": "cyclopentadiene, C5H6", "Cp": "cyclopentadienyl, C5H5"}, "face": "β-Mo₂N(001)", "about": "Part of a network of reactions for the thermal atomic layer deposition of Mo2N on itself. The slab was cut from the crystal at rev-vdW-DF2's lattice (a = 4.244, c = 7.987 Å), and is 10.3 Å thick, with its lowest 67% of atoms held and Mo and N outermost. In rev-vdW-DF2 it had the lowest surface energy of 12 endings with the film's own formula, of 8 low-index faces that aren't polar, each in its smallest cell. In rev-vdW-DF2's tests of this slab with Cl, CO and an adatom, a finer k-mesh than the energies' moved an energy of adsorption by up to 0.03 eV (1.3%), a wider cell (where the site was the same) by 0.01 eV (0.4%), and more held layers by 0.01 eV (0.6%), where the percentages are of those energies' mean size. In rev-vdW-DF2 3.5% of the bulk crystal's phonon modes are imaginary, down to 125i cm⁻¹, so it may distort, though this slab didn't. By that functional's static energies this ending would take up more N wherever the film is stable, so a lone fragment here binds to a face that would probably be partly covered. Vibrations are taken on a rigid slab, so by the reduced mass the stretch of a bond to one of its N, other than H's, can be a quarter or more too low. The film is taken to be this form of the crystal, though it may grow in another, or be amorphous.", "method": "Plane-wave PAW DFT in our DFT code. rev-vdW-DF2 made the structures and vibrations, from starts that learned potentials proposed, and r²SCAN+rVV10, optB88-vdW and RPBE are single points on those structures. optB88-vdW is close kin to rev-vdW-DF2, so their agreement shows little, and RPBE has no dispersion, so it binds large fragments too weakly. A star marks what is adsorbed. Each fragment is alone in its cell on a clean face, where a film that grows is crowded and rough. Energies are electronic, with no zero-point energy unless they say so. The slab is Mo72N36, with its lowest 72 atoms held, in a cell of 1.08 nm² by 27.5 Å, with a dipole correction. Its k-mesh is 2×2 shifted for structures and 3×3 shifted for energies, which are extrapolated from a Gaussian smearing of 0.2 eV. Each energy had a search for lower electronic states. rev-vdW-DF2's also tested for a magnet, and the other methods have spin only where it found one. Wavenumbers are with the slab held still, so by the reduced mass the stretch of a bond to one of its atoms is too low, by up to about half where that atom is much the lighter. Reactants and products are each at their lowest found, and apart, from runs that aren't among those timed here. Atoms count as bonded within 1.22 times the sum of their covalent radii plus 0.1 Å, and hollows of different stacking aren't told apart.", "search": "The learned potential PET-MAD began 64 scans, and refined the lowest. Another learned potential climbed from 32 copies of the lowest tops. DFT tried 1 of the lowest paths, and a lower one may exist. Moves between sites and conformers are taken to be faster than the step. One calculator jumped between all these structures, which is the likely cause of any warning on its trajectory's energy.", "known_errors": ["Against 15 barriers of small molecules on Ru, Rh, Ir and NiAl, derived from measurements (three are those of functionals that match molecular beams, one of them RPBE), the mean absolute error was 0.41 eV (46% of the mean size) in rev-vdW-DF2, 0.50 (55%) in r²SCAN+rVV10, 0.35 (39%) in optB88-vdW and 0.16 (18%) in RPBE. On average rev-vdW-DF2 put the 7 from the gas 0.56 eV (77%) too low, the 5 splittings on the surface 0.29 eV (31%) too low and the 3 recombinations 0.28 eV (22%) too high. In rev-vdW-DF2, 29 differences between them of over 0.2 eV (0.87 on average) were 58% off, and 86% had the right sign. So rev-vdW-DF2 missed our pass mark (0.2 eV and 25%, with differences under 50% off and 85% right in sign). RPBE met it. Trends between faces are barely tested. No measured case had a halogen, a precursor or a large ligand, or was on Mo or a silicide.", "In all 26 whole reactions that were checked against tabulated enthalpies (of metal halides, carbonyls and RuO₄), all four methods put the way from the gaseous precursor to the film too far uphill, by a mean 1.6 to 1.9 eV a molecule (47% to 57% of the mean size). Their spread doesn't show this error, and how it's shared among the steps is unknown.", "A random 162 steps were searched again on PET-MAD alone, about three times as hard and from another seed. In rev-vdW-DF2 its top was over 0.1 eV lower (about 14% of a typical barrier) in 24, and that much higher in 11. Only 10 of the lower ones were converged saddles that lead to the products, and those were at most 0.5 eV lower.", "As a test of the program alone, VASP made r²SCAN+rVV10 single points on the same structures for 1099 steps of smaller fragments without spin. Its barriers differed from our DFT code's by a mean 0.004 eV (0.6% of their mean size), and by at most 0.03."], "outcome": "On the lowest proposed path DFT couldn't converge this step's saddle, so the barrier is only an estimate, which may be too high or too low. The top is no stationary point: DFT relaxed it with its reacting coordinates held where PET-MAD's path was highest, and with springs on any other bond within the adsorbate that was about to part. Its distances from the slab were held too, as a first relaxation slid away from that point or was otherwise unsound. ", "reaction_energy_eV": {"rev-vdW-DF2": 0.72, "r²SCAN+rVV10": 0.67, "optB88-vdW": 0.68, "RPBE": 1.04, "range": "0.37 eV, 48% of their mean size (0.05 eV without RPBE)", "signs": "agree"}, "in_rev-vdW-DF2": {"apart": {"Mo(NH2)(Cp)*": "Mo to 4 Mo; C to 1 Mo; H to 1 Mo; N to 1 Mo", "H*": "H to 4 Mo", "Mo(NH2)*": "Mo to 5 Mo and 1 N; N to 1 Mo", "CpH*": "C to 2 Mo (×2); H to 1 Mo (×2); C to 1 Mo (×2)"}, "at_the_top": {"bonds_to_the_slab_Å": {"Mo1–Mo(s)": [2.42, 2.49, 2.67, 2.74, 3.23], "C2–Mo(s)": [2.3, 2.64], "C4–Mo(s)": [2.23], "C10–Mo(s)": [2.45], "N12–Mo(s)": [2.17]}, "own_bonds_Å": {"C2–C4": 1.53, "C4–C6": 1.55, "C6–C8": 1.48, "C2–C10": 1.47, "C8–C10": 1.37, "Mo1–N12": 2.11}, "bader_charge_e": -0.8, "bader_charges_e": {"Mo1": 0.37, "C2": -0.27, "C4": -0.25, "C6": 0.01, "C8": -0.04, "C10": -0.13, "N12": -1.17}, "work_function_eV": {"clean": 4.15, "with_it": 3.42}, "d_band_centre_of_the_bonded_atoms_when_clean_eV": -0.32, "largest_move_of_a_slab_atom_Å": 0.14, "wavenumbers_cm-1": "68 81 95 131 155 164 175 189 228 304 346 419 484 522 573 655 682 696 705 753 814 844 854 882 946 971 986 1008 1071 1102 1153 1199 1230 1318 1345 1470 1472 2571 2663 2874 2919 3078 3098 3316 3404"}}, "run_times": ["a search for a fragment's poses with the learned potential PET-MAD (122 atoms): 978 s on 16 vCPUs (AMD EPYC).", "a search for a step's saddles with the learned potential PET-MAD (123 atoms): 4,850 s on 16 vCPUs (AMD EPYC).", "rev-vdW-DF2 search for a saddle and its ends in our DFT code, with the learned potential PET-MAD choosing the steps (123 atoms): 6,580 s on 16 vCPUs (AMD EPYC).", "rev-vdW-DF2 relaxation of a slab in our DFT code (108 atoms): 56 s on 16 vCPUs (AMD EPYC).", "rev-vdW-DF2 single point on a slab in our DFT code, with a search for lower electronic states, 3 runs (108 to 123 atoms): 31 to 1,487 s each on 16 vCPUs (AMD EPYC, Intel Xeon).", "r²SCAN+rVV10 single point on a slab in our DFT code, with a search for lower electronic states, 2 runs (108 to 123 atoms): 227 to 341 s each on 16 vCPUs (AMD EPYC).", "optB88-vdW single point on a slab in our DFT code, with a search for lower electronic states, 2 runs (108 to 123 atoms): 95 to 192 s each on 16 vCPUs (Intel Xeon).", "RPBE single point on a slab in our DFT code, with a search for lower electronic states, 2 runs (108 to 123 atoms): 76 to 122 s each on 16 vCPUs (AMD EPYC, Intel Xeon).", "searches for saddles and their ends with a learned potential, and not DFT (123 atoms): 31 s on one shared H100.", "rev-vdW-DF2 relaxation of a held top in our DFT code, with the learned potential PET-MAD choosing the steps (123 atoms): 1,164 s on 16 vCPUs (Intel Xeon).", "rev-vdW-DF2 force constants of an adsorbate by finite differences in our DFT code, 3 runs (123 atoms): 870 to 1,459 s each on 16 vCPUs (Intel Xeon)."]}